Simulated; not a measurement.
{"formula": "Y2MnNi2", "space_group": "Immm", "property": "plasma frequency and Fermi velocity", "method": {"name": "r²SCAN", "program": "The DFT code and BoltzTraP2 26.3.1", "known_error": "In our tests on 28 metals, its plasma frequencies missed the measured ones by 13% in the median and were mostly too high, most of all in the magnets Fe and FeSn, at 1.7 and 2.6 times the measured."}, "notes": ["BoltzTraP2 interpolated the bands from 907 irreducible k-points. The sums over the Fermi surface are at 300 K, without spin–orbit coupling. The plasma frequency is Drude's, unscreened. All electrons are taken to have one mean free path λ, which isn't calculated. Correlations that make electrons heavier are left out.", "These are the figures of the magnetic order that is given, and can change much with that order.", "The remaining notes are on the crystal's structure and ground state.", "r²SCAN can give a metal moments that are too large, or that the real one lacks, and can choose the wrong order."], "caution": "The crystal's structure or ground state is in some doubt; see the notes after the results.", "structure": {"cell": {"a": 4.141, "b": 5.454, "c": 8.345}, "sites": [["Y", "4i", 0, 0, 0.2974], ["Mn", "2b", 0, 0.5, 0.5], ["Ni", "4g", 0, 0.2675, 0]], "relaxed_in": "r²SCAN", "starting_structure": "a calculated one from the Alexandria database"}, "values": {"plasma_frequency_eV": 2.95, "rms_fermi_velocity_1e5_m_per_s": 2.87, "resistivity_times_mean_free_path_1e-16_ohm_m2": 17.3, "lowest_plasma_frequency_eV": 2.28, "highest_plasma_frequency_eV": 3.79, "resistivity_times_mean_free_path_along_best_axis_1e-16_ohm_m2": 11.7, "resistivity_times_mean_free_path_along_worst_axis_1e-16_ohm_m2": 25.6}, "ground_state": {"method": "r²SCAN", "program": "dft", "energy_above_hull_meV_per_atom": 8, "magnetic_order": "antiferromagnetic"}, "notes_on_the_results": {"notes": ["The plasma frequency is 3.79 eV along a, 2.56 along c and 2.28 along b, with a root mean square of 2.95. On their own k-mesh, these sums have 0.76 states per eV and atom at the Fermi level.", "The resistivity times λ is 11.7 × 10⁻¹⁶ Ω m² along a, 20.6 along c and 25.6 along b, with a harmonic mean of 17.3.", "The remaining notes are on the crystal's structure and ground state.", "In its magnetic order, a distortion strains the crystal by up to 1.9% and shifts atoms by up to 0.01 Å, which is averaged out in the structure that is given."]}, "run_times": {"this_property": ["r²SCAN single point with band energies, 6 runs (10 atoms, 540 k-points, spin-polarised): from 28 s (bands at 128 k-points) to 52 s (bands at 453 k-points) on 16 vCPUs, summing to 4.4 min.", "BoltzTraP2, band interpolation and Boltzmann transport, 3 runs (10 atoms, 16 bands): from 4 s (128 irreducible k-points) to 7 s (907 irreducible k-points) on 4 vCPUs (Intel Xeon), summing to 16 s.", "Together these used 71 vCPU-minutes."]}}